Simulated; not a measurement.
{"formula": "La2FePtN", "space_group": "P4/mmm", "property": "electric field gradients and quadrupole couplings", "method": {"name": "r²SCAN", "program": "dft", "known_error": "In our tests on 74 crystals, none a known magnet or with a U, 83 quadrupole couplings lay typically 10% from the measured ones, but small ones can be far off, and in four salts with nearly degenerate d orbitals Fe's Mössbauer splittings were mostly 1.6 to 3 times too large."}, "notes": ["The gradients are for atoms at rest. Vzz is the tensor's principal value of largest size. A coupling is the size of eQVzz/h, for the isotope's tabulated quadrupole moment Q (Stone, IAEA, INDC(NDS)-0833, 2021).", "Spin–orbit coupling is left out, which can move the gradients at and beside Pt. In our tests it moved some heavy elements' by next to nothing, and Bi's in Bi₂Se₃ by over half.", "The gradients are those of the magnetic state, whose order, uneven filling of the orbitals or slight distortion can give a site a gradient or an asymmetry that the structure's symmetry forbids. Where it makes a site's atoms differ, the largest is given. An NQR line leaves out the hyperfine field of that order, which would split it.", "The remaining notes are on the crystal's structure and ground state.", "r²SCAN can give a metal moments that are too large, or that the real one lacks, and can choose the wrong order.", "r²SCAN puts the magnetic metals Cr, Fe and Co too low in energy beside many of their compounds, so this crystal's energy above the hull may be too high."], "caution": "Some of these results are doubtful; see the notes after them.", "structure": {"cell": {"a": 5.24, "c": 3.68}, "sites": [["La", "2e", 0, 0.5, 0.5], ["Fe", "1a", 0, 0, 0], ["Pt", "1c", 0.5, 0.5, 0], ["N", "1b", 0, 0, 0.5]], "relaxed_in": "r²SCAN", "starting_structure": "a calculated one from the Alexandria database"}, "values": {"sites": {"La": {"Vzz_1e21_V_per_m2": -20.3, "asymmetry": 0.22, "isotope": "139La", "quadrupole_coupling_size_MHz": 101, "highest_NQR_line_MHz": 21.6}, "Fe": {"Vzz_1e21_V_per_m2": -9.26, "asymmetry": 0.0}, "Pt": {"Vzz_1e21_V_per_m2": null}, "N": {"Vzz_1e21_V_per_m2": -0.17, "asymmetry": 0.0, "Vzz_axis": "along c (towards a neighbouring Fe)", "isotope": "14N", "quadrupole_coupling_size_MHz": 0.082, "highest_NQR_line_MHz": 0.062}}}, "ground_state": {"method": "r²SCAN", "program": "dft", "energy_above_hull_meV_per_atom": 127, "magnetic_order": "antiferromagnetic"}, "notes_on_the_results": {"notes": ["In 10²¹ V/m², Vzz comes out as +4.93 (asymmetry 0.00) at Pt. That isn't given as a value, since it's what is left of large parts that cancel, on which our codes have disagreed.", "By Löwdin's projections, N's p orbital along the axis of Vzz holds 1.43 electrons, and the two across it 1.43 each on average. These counts move charge from anions to cations, so they compare only between sites with like neighbours, and to about 0.03 electron. In our tests an imbalance of under 0.2 electron followed the gradient poorly.", "At La and Fe, a coarser mesh of k-points may change the gradient by up to a quarter, or by 0.04 × 10²¹ V/m² where it is small."]}, "run_times": {"this_property": ["r²SCAN single point with electric field gradients, 2 runs (10 atoms, spin-polarised): 18 s (864 k-points) and 30 s (1,936 k-points) on 16 vCPUs (AMD EPYC).", "r²SCAN single point (10 atoms, 512 k-points, spin-polarised): 18 s on 16 vCPUs (Intel Xeon).", "Together these used 18 vCPU-minutes."]}}